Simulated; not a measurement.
{"formula": "C3H7N5O6", "space_group": "P-1", "property": "orbital make-up of the electronic states", "method": {"name": "r²SCAN+rVV10, with Löwdin's projections of the states", "program": "our DFT code", "known_error": "In our tests on 61 crystals, our DFT code and VASP agreed within 0.05 eV on a centre and 1 point on a share nine times in ten, but another choice of orbitals often changes a share by 10 to 60% of itself, and typically moves a centre by 0.1 eV, or by 0.3 for an early metal's d and 0.7 for a metal's p."}, "notes": ["Our DFT code projects the states on free atoms' orbitals, made orthogonal by Löwdin's method, and our own script averages over energy, so counts and shares are approximate.", "A shell's centre is the mean energy of the middle 80% of its filled states, over all its element's atoms, and its marks are the means around their 10% and 90% points. Its count includes its share of the bonds, so a formally empty shell has one too.", "Energies are from the valence-band top, and states are counted down to −12 eV. A shell may have gaps between its marks, so its centre is a mean and needn't be a level. Weight in a distant band can pull a mark far out, and the centre too.", "The shares of the highest filled and the lowest empty state are means over any states that are degenerate with them. Those within 0.3 eV can differ, since a flatter band nearby can outweigh that state.", "The rest of the states lies in shells that aren't named, such as most elements' outer s, or in no orbital, as between the atoms.", "The remaining notes are on the crystal's structure and ground state.", "In a crystal of molecules, the gap in r²SCAN+rVV10 was typically 35 to 45% narrower than by G₀W₀ in our tests."], "caution": "Some of these results are doubtful; see the notes after them.", "structure": {"cell": {"a": 4.919, "b": 6.674, "c": 11.975, "alpha": 99.41, "beta": 99.29, "gamma": 98.56}, "sites": [["C", "2i", 0.0272, 0.1517, 0.1291], ["C", "2i", 0.0928, 0.9957, 0.1989], ["C", "2i", 0.3296, 0.8433, 0.319], ["H", "2i", -0.0132, 0.5908, 0.2905], ["H", "2i", 0.2738, 0.7911, 0.9825], ["H", "2i", 0.2924, 0.102, 0.5768], ["H", "2i", 0.3059, 0.532, 0.0775], ["H", "2i", 0.4299, 0.2877, 0.8932], ["H", "2i", 0.5097, 0.1371, 0.2881], ["H", "2i", 0.4917, 0.6649, 0.4237], ["O", "2i", 0.067, 0.8407, 0.5546], ["O", "2i", 0.1917, 0.6547, 0.6806], ["O", "2i", 0.2021, 0.305, 0.1339], ["O", "2i", 0.2174, 0.4293, 0.4316], ["O", "2i", 0.2244, 0.8983, 0.9327], ["O", "2i", 0.3737, 0.672, 0.0686], ["N", "2i", 0.0124, 0.6887, 0.6001], ["N", "2i", 0.0742, 0.1754, 0.8011], ["N", "2i", 0.0729, 0.731, 0.2742], ["N", "2i", 0.3425, 0.0152, 0.2723], ["N", "2i", 0.4713, 0.2057, 0.6091]], "relaxed_in": "r²SCAN+rVV10", "starting_structure": "a measured one from the Crystallography Open Database"}, "values": {"filled_shells": {"C 2p": {"electrons_per_atom": 1.8, "centre_eV": -6.09, "lower_mark_eV": -9.6, "upper_mark_eV": -2.1}, "H 1s": {"electrons_per_atom": 0.4, "centre_eV": -8.02, "lower_mark_eV": -11.1, "upper_mark_eV": -5.4}, "O 2p": {"electrons_per_atom": 4.6, "centre_eV": -3.49, "lower_mark_eV": -8.2, "upper_mark_eV": -1.0}, "N 2p": {"electrons_per_atom": 3.3, "centre_eV": -5.9, "lower_mark_eV": -10.3, "upper_mark_eV": -1.2}}, "shares_within_0.3_eV_of_the_valence_band_top_percent": {"N 2p": 69, "O 2p": 19, "C 2p": 11, "the rest": 1}, "shares_within_0.3_eV_of_the_conduction_band_bottom_percent": {"N 2p": 37, "C 2p": 35, "O 2p": 24, "the rest": 5}, "shares_of_the_highest_filled_state_percent": {"N 2p": 80, "C 2p": 13, "O 2p": 6, "the rest": 1}, "shares_of_the_lowest_empty_state_percent": {"N 2p": 38, "C 2p": 32, "O 2p": 24, "the rest": 5}}, "ground_state": {"method": "r²SCAN+rVV10", "program": "our DFT code", "energy_above_hull_meV_per_atom": 285, "magnetic_order": "none"}, "notes_on_the_results": {"notes": ["What a shell has below the lowest energy that is counted, as in the 2s bands of N, O and F, is left out, so its count can be short. That limit may run through a band here, so the marks and centres of H 1s and N 2p may depend on it.", "The remaining notes are on the crystal's structure and ground state.", "Its volume ends 6% smaller than in the measured structure from which it began. The calculation leaves out thermal and zero-point expansion."]}, "run_times": {"this_property": ["Our DFT code, r²SCAN+rVV10 single point with density of states (42 atoms, 72 k-points, 540-point k-mesh for the density of states): 62 s on 16 vCPUs (AMD EPYC)."]}}